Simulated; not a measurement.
{"material": "amorphous Mo₅₈Cu₂₃Zr₁₉", "nominal_atomic_percent": {"Cu": 23.0, "Mo": 58.0, "Zr": 19.0}, "how_its_cells_were_made": "The learned potential PET-MAD-S 1.6 cooled 6 melts of about 100 atoms (starting temperature 1900 to 2200 K) at 15 to 17 K/ps, with its pressure corrected to DFT's, to 45% of their starting temperature, and then to 300 K in a few ps. VASP, in r²SCAN at one k-point, without spin, then relaxed each glass's atoms and volume at 0 K. So fast a quench leaves more disorder than a real glass has, and the composition may really crystallise or unmix.", "cell": "Number 5 of 6. One cell's values scatter about the glass's.", "atoms_in_the_cell": {"Cu": 22, "Mo": 57, "Zr": 19}, "structure": {"method": "A learned potential's quench, relaxed in r²SCAN by VASP.", "cubic_cell_side_angstrom": 11.702, "positions_angstrom": {"Cu": [[11.67, 3.45, 10.77], [7.69, 8.92, 6.09], [9.06, 0.19, 3.23], [9.49, 9.81, 1.96], [4.75, 3.25, 6.28], [6.44, 2.46, 1.34], [8.97, 9.31, 11.31], [10.83, 7.58, 0.46], [11.43, 5.81, 10.38], [10.2, 10.5, 4.73], [4.09, 1.67, 1.77], [4.37, 11.09, 2.76], [8.93, 6.32, 4.78], [2.4, 11.21, 4.24], [8.59, 8.77, 3.95], [6.41, 0.64, 3.07], [10.61, 0.45, 1.5], [0.03, 10.39, 3.0], [2.29, 2.79, 0.45], [7.53, 10.94, 4.71], [2.21, 2.59, 9.67], [9.85, 1.39, 5.34]], "Mo": [[0.55, 4.15, 8.17], [5.17, 9.8, 5.03], [1.67, 7.53, 10.92], [7.16, 4.74, 2.77], [5.62, 6.89, 1.8], [9.02, 2.86, 0.98], [4.42, 4.28, 1.44], [7.1, 2.17, 10.51], [3.82, 8.33, 3.31], [1.39, 8.48, 1.75], [0.35, 3.04, 5.67], [0.6, 0.92, 11.02], [5.72, 8.54, 7.74], [10.93, 8.26, 9.66], [9.03, 11.17, 6.97], [0.61, 5.46, 1.21], [3.69, 7.85, 9.28], [11.33, 1.93, 8.47], [4.38, 6.16, 11.08], [4.94, 5.87, 6.82], [6.56, 3.84, 8.26], [0.22, 1.41, 3.66], [8.24, 2.52, 3.42], [4.56, 0.62, 5.32], [2.43, 2.2, 7.11], [11.62, 2.77, 1.52], [4.35, 10.35, 9.38], [3.45, 10.75, 6.88], [3.28, 0.58, 10.97], [5.6, 0.16, 0.14], [9.71, 1.2, 10.8], [4.69, 3.01, 10.86], [2.96, 6.43, 1.64], [8.03, 0.23, 0.81], [2.0, 3.87, 2.88], [6.9, 4.57, 5.3], [11.41, 10.09, 0.27], [1.53, 6.24, 4.0], [6.25, 6.17, 9.18], [1.74, 10.02, 10.67], [1.96, 0.22, 8.67], [10.32, 6.27, 8.04], [8.91, 6.8, 10.47], [8.39, 1.44, 8.34], [3.57, 7.69, 5.96], [8.2, 7.24, 1.67], [2.22, 4.96, 10.71], [9.68, 5.3, 0.83], [6.39, 10.92, 7.11], [11.41, 5.85, 5.75], [2.48, 4.6, 5.9], [5.32, 3.0, 3.67], [7.93, 6.41, 7.29], [2.76, 2.15, 4.47], [3.75, 4.43, 8.57], [8.31, 8.63, 8.59], [4.27, 5.3, 4.05]], "Zr": [[10.78, 7.53, 3.12], [0.48, 0.04, 6.21], [10.34, 8.54, 6.52], [1.37, 8.88, 4.87], [1.44, 9.23, 7.99], [4.93, 1.4, 8.49], [6.97, 4.89, 11.64], [10.46, 4.34, 3.54], [7.36, 11.0, 9.74], [6.4, 8.29, 10.93], [1.63, 6.5, 7.77], [1.86, 0.08, 1.68], [3.94, 9.27, 0.57], [7.07, 1.78, 5.91], [9.28, 4.06, 9.65], [6.35, 7.24, 4.6], [10.66, 10.88, 9.13], [6.69, 9.68, 2.16], [9.4, 3.73, 6.65]]}}, "density": {"method": "The volume that VASP's r²SCAN gave after the learned potential's quench.", "known_error": "Against 31 measured amorphous metals it was 3% high on average, and its root-mean-square error in a change was 9%.", "g_per_cm3": 8.91}, "resistivity": {"method": "Calculated by the Kubo–Greenwood formula, in r²SCAN without spin, by our plane-wave PAW DFT code, at 500 eV on a shifted 3×3×3 mesh. The formula's delta function is broadened to a half-width of 0.1 eV at 1/e of its height. The conductivity is averaged over the axes. The structure is VASP's relaxed one, with no thermal motion, so the temperature enters only by the Fermi function. Spin–orbit coupling, localisation beyond the cell, and a real sample's impurities, voids and surfaces are left out.", "known_error": "It narrowly missed our bar on 93 measured amorphous metals with under 40% of Mn, Fe and Co. It was about 10% low on average, and the root-mean-square error of the logarithm was 26% (32% among films), against 53% for one constant. By a split made afterwards, the 71 that are based on transition metals give 21% against 28%, with 83% of clearly different pairs in the right order, where our bar is 85%. All ten that measure over 300 µΩ cm came out at 0.4 to 0.7 of that. Only one of the 93 held nitrogen, and none was a boride or phosphide of an early transition metal.", "at_300_k_microohm_cm": 141.0, "at_other_broadenings_microohm_cm": {"0.05 eV": 141.0, "0.2 eV": 134.0, "0.4 eV": 127.0}, "notes_on_the_results": {"cautions": ["Among the checked alloys that were calculated at 100 to 200 µΩ cm, one constant did as well as this method (22%), so a small difference from another such alloy may not be real."]}}, "density_of_states": {"method": "Our sums over the same levels, in r²SCAN without spin, by our plane-wave PAW DFT code, each broadened by exp(−x²/s²) with s = 0.15 eV, and counting both spins.", "known_error": "It wasn't checked against measurements. A measured Sommerfeld coefficient is larger than the bare one, by the electrons' coupling to vibrations and spins.", "at_the_fermi_level_per_ev_and_atom": 0.78}, "run_times": ["r²SCAN ground state and Kubo–Greenwood sums in our DFT code (98 atoms): 334 s on 16 vCPUs (AMD EPYC)."]}